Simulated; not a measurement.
{"formula": "Rb2SnS3", "space_group": "C2/m", "property": "relaxed structure and formation energy", "method": {"name": "r²SCAN+rVV10", "program": "dft"}, "notes": ["A learned potential took the relaxation's first steps, and DFT finished it. No distortion of lower symmetry was looked for, except any that an order of spins or orbitals brings, so the crystal may be unstable against one.", "The values with spin–orbit coupling rest on a further run, with no atom moved. All the others leave it out.", "The hull is built from a list of measured and predicted phases of these elements, in the same method. Most of those were relaxed by a learned potential and then loosely by DFT, which in a few left the potential's cell as it was.", "A label such as Rb1 counts that element's sites, in the structure's order.", "The formation energy is relative to bcc Rb, grey Sn and orthorhombic S₈.", "The gap in r²SCAN+rVV10 is typically 20 to 30% too narrow, by our tests."], "caution": "Some of these results are doubtful; see the notes after them.", "structure": {"cell": {"a": 13.905, "b": 6.974, "c": 9.815, "beta": 125.46}, "sites": [["Rb", "4i", 0.0815, 0, 0.3648], ["Rb", "4i", 0.3173, 0, 0.1889], ["Sn", "4i", 0.3729, 0, 0.8062], ["S", "4g", 0, 0.2407, 0], ["S", "4i", 0.1924, 0, 0.7736], ["S", "4i", 0.3788, 0, 0.5729]], "relaxed_in": "r²SCAN+rVV10", "before_relaxation": {"source": "a calculated one, made by putting other elements into a structure from the Materials Project or the Crystallography Open Database and relaxing it with the learned potential PET-OMat", "space_group": "C2/m", "cell": {"a": 14.241, "b": 7.164, "c": 10.1, "beta": 125.35}, "sites": [["Rb", "4i", 0.0837, 0, 0.3698], ["Rb", "4i", 0.3228, 0, 0.1924], ["Sn", "4i", 0.3743, 0, 0.8113], ["S", "4g", 0, 0.2449, 0], ["S", "4i", 0.196, 0, 0.7784], ["S", "4i", 0.3789, 0, 0.5813]]}}, "values": {"formation_energy_eV_per_atom": -1.116, "energy_above_hull_meV_per_atom": 0, "cohesive_energy_eV_per_atom": 3.51, "band_gap_eV": 2.79, "gap_is_direct": true, "least_direct_gap_eV": 2.79, "density_g_per_cm3": 3.31, "volume_Å3_per_atom": 32.3, "magnetic_order": "none", "formation_energy_with_spin_orbit_eV_per_atom": -1.114, "band_gap_with_spin_orbit_eV": 2.79, "least_direct_gap_with_spin_orbit_eV": 2.79, "dimensions_of_bonding": 3, "is_polar": false, "nearest_neighbours_Å": {"Sn–S": 2.34, "Rb–S": 3.22}, "neighbours": {"Rb1": "7 S at 3.22 to 3.53 Å [distorted RbS₇ pentagonal bipyramid]", "Rb2": "7 S (5 at 3.35 to 3.52 and 2 at 4.03 Å) [2 more S at 4.32 Å]", "Sn": "4 S (2 at 2.34 and 2 at 2.47 Å) [SnS₄ tetrahedron, angles 94 to 121°]", "S1": "2 Sn at 2.47 Å (86° apart) and 4 Rb (2 at 3.50 and 2 at 4.03 Å)", "S2": "1 Sn at 2.34 Å and 5 Rb at 3.22 to 3.52 Å", "S3": "1 Sn at 2.34 Å and 5 Rb at 3.35 to 3.53 Å"}, "shortest_distances_of_other_pairs_Å": {"Sn–Sn": 3.37, "Rb–Sn": 3.85}, "lowest_mixture_of_other_formulas": [{"formula": "Rb6Sn2S7", "space_group": "P2_12_12_1", "share_of_atoms": 0.625, "formation_energy_eV_per_atom": -1.203, "structure_is_from": "the Materials Project"}, {"formula": "Rb2Sn2S5", "space_group": "C2/c", "share_of_atoms": 0.375, "formation_energy_eV_per_atom": -0.938, "structure_is_by_analogy": true}], "energy_above_that_mixture_meV_per_atom": -13}, "notes_on_the_results": {"notes": ["Through its 4 S, Sn shares an edge with 1 Sn. That count leaves out Rb.", "Another structure of this formula, one built by analogy with a form of K₂SnS₃, in space group P-1, lies 2 meV per atom below the crystal, which counts as a tie, and has nearly the same volume.", "The relaxed crystal is itself among the listed phases, one built by analogy with a form of Rb₂GeS₃.", "No moments survive from a start with parallel spins.", "The band gap is direct, at Γ. The valence bands are as high at the zone-boundary point k = (1, 0, 0), to within 0.01 eV. Here k is in the reciprocal axes of the conventional cell."], "on_the_method": {"known_error": "On compounds with a large volume per atom in our tests, it missed measured formation enthalpies by 0.06 eV per atom and volumes by 1.7% on average. Its competing phases and elements may have used any of our builds. Put on one zero, their energies agreed within 0.13 meV per atom in nine of ten, but about one magnetic run in fifty ended in another state."}}, "run_times": {"relaxation_and_ground_state": ["The learned potential PET-MAD, first guess at the structure, which DFT may not use (12 atoms): 14 s on 4 vCPUs (AMD EPYC).", "r²SCAN+rVV10 single point, 3 runs (12 atoms): from 8 s (18 k-points) to 15 s (108 k-points) on 4 vCPUs, summing to 36 s.", "r²SCAN+rVV10 relaxation (12 atoms, 30 k-points, 6 steps): 9 s on 16 vCPUs (AMD EPYC).", "r²SCAN+rVV10 single point with band energies, 2 runs (12 atoms, 30 k-points): 13 s (bands at 11 k-points) and 27 s (bands at 73 k-points) on 4 vCPUs (Intel Xeon 6975P-C).", "r²SCAN+rVV10+SOC single point with band energies (12 atoms, 18 k-points, bands at 11 k-points): 16 s on 4 vCPUs (AMD EPYC 9R45).", "Together these used 9.5 vCPU-minutes."]}}